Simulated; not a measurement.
{"formula": "Y6MgFe2", "space_group": "Immm", "property": "magnetic ground state among collinear orders", "method": {"name": "r²SCAN", "program": "dft", "known_error": "On metals of V to Ni other than oxides and halides in our tests, it told rightly whether a magnet has a net moment or is an antiferromagnet in 82 of 96, made strong magnets' net moments 14% too large on average, and gave moments to 13 of 22 that have no magnetic order. Its competing phases and elements may have used any of our builds. Put on one zero, their energies agreed within 0.13 meV per atom in nine of ten, but about one magnetic run in fifty ended in another state."}, "notes": ["The moments are spins alone, and a site's is that within a sphere whose radius is about 0.4 of its atom's shortest bond.", "A label such as Y1 counts that element's sites, in the structure's order.", "Moments that are too large can reverse the polarisation's sign, as they do in iron.", "r²SCAN puts the magnetic metals Cr, Fe and Co too low in energy beside many of their compounds, so one that has been made can seem unstable, most of all where that element is among its competing phases.", "In our tests r²SCAN made most magnetic metals' net moments too large, a few by over half. A weak moment can be several times too large, and even a large one may not be real."], "caution": "Some of these results are doubtful; see the notes after them.", "values": {"magnetic_order": "ferromagnetic", "kind_of_order_is_decided_in_this_method": true, "net_moment_μB_per_formula_unit": 2.1, "magnetisation_T": 0.1, "site_moments_μB": {"Y1": -0.12, "Y2": -0.18, "Y3": -0.22, "Mg1": -0.04, "Fe1": 2.55, "Fe2": 2.29}, "spin_polarisation_at_fermi_level_percent": -20, "list_of_orders": [{"order": "parallel spins", "energy_meV_per_magnetic_atom": 0}, {"order": "spins opposed in none of the Fe2–Fe2 pairs at 2.23 Å, none of the Fe1–Fe2 pairs at 4.21 Å, half at 6.17 Å and none of the Fe1–Fe1 pairs at 7.34 Å", "energy_meV_per_magnetic_atom": 5.2}, {"order": "spins opposed in none of the Fe2–Fe2 pairs at 2.23 Å, none of the Fe1–Fe2 pairs at 4.21 Å, half at 6.17 Å and all of the Fe1–Fe1 pairs at 7.34 Å", "energy_meV_per_magnetic_atom": 10.5}, {"order": "spins opposed in all of the Fe2–Fe2 pairs at 2.23 Å, none of the Fe1–Fe2 pairs at 4.21 Å, half at 6.17 Å and all of the Fe1–Fe1 pairs at 7.34 Å", "energy_meV_per_magnetic_atom": 157}]}, "structure": {"cell": {"a": 9.675, "b": 9.701, "c": 10.307}, "sites": [["Y", "8l", 0, 0.2093, 0.2313], ["Y", "8m", 0.2965, 0, 0.3111], ["Y", "8n", 0.287, 0.1864, 0], ["Mg", "2a", 0, 0, 0], ["Mg", "2c", 0.5, 0.5, 0], ["Fe", "4g", 0, 0.3786, 0], ["Fe", "4j", 0.5, 0, 0.1081]], "relaxed_in": "r²SCAN", "starting_structure": "a calculated one from the Alexandria database"}, "ground_state": {"method": "r²SCAN", "program": "dft", "energy_above_hull_meV_per_atom": 58}, "notes_on_the_results": {"notes": ["By their coarse meshes of k-points, the list's energies can be several meV off.", "The polarisation is averaged over about 0.1 eV, and is negative since it favours the minority spin.", "This is the lowest state found from 25 collinear starts. The list's distances and energies, per Fe, are from rougher runs with fewer k-points, on the structure relaxed from parallel spins. With the two compared states relaxed and with the full k-points, the best other state of short period (spins opposed in none of the Fe2–Fe2 pairs at 2.23 Å, none of Fe1–Fe2 at 4.21 Å, half at 6.17 Å and all of Fe1–Fe1 at 7.34 Å) lies 8.5 meV per Fe higher. An order that turns over less often, as with two layers up and two down, or unevenly, as with one spin in four, lies closer to parallel spins, at +4.2 meV per Fe with the full k-points, but isn't counted as the best other state. The list leaves out further states, from +16.3 up."]}}